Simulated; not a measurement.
{"formula": "NbCo4Zn", "space_group": "F-43m", "property": "Bader charges", "method": {"name": "r²SCAN, with Bader's analysis of the density", "program": "our DFT code", "known_error": "In our tests on over 100 crystals, our DFT code's and VASP's mean charges of an element differed by 0.01 e in the median, and by about 0.3 e at most, in perchlorates, where our DFT code's match a calculation with all the electrons."}, "notes": ["A Bader charge is not an oxidation state: in a salt it's usually smaller, and in an alloy it also counts how the atoms share the space.", "Our own script averages the atoms' charges, and gives any maximum of the density on a bond between two like atoms of a non-metal or metalloid to those atoms.", "Electrons between the atoms, as in an electride, count as an atom's unless the density has a maximum there.", "The remaining notes are on the crystal's structure and ground state.", "r²SCAN puts the magnetic metals Cr, Fe and Co too low in energy beside many of their compounds, so one that has been made can seem unstable, most of all where that element is among its competing phases.", "r²SCAN can give a metal moments that are too large, or that the real one lacks, and can choose the wrong order."], "structure": {"cell": {"a": 6.67}, "sites": [["Nb", "4a", 0, 0, 0], ["Co", "16e", 0.6252, 0.6252, 0.6252], ["Zn", "4c", 0.25, 0.25, 0.25]], "relaxed_in": "r²SCAN", "starting_structure": "a calculated one from the Alexandria database"}, "values": {"mean_charges_e": {"Nb": 1.16, "Co": -0.33, "Zn": 0.16}, "mean_basin_volumes_Å3": {"Nb": 13.9, "Co": 12.0, "Zn": 12.4}}, "ground_state": {"method": "r²SCAN", "program": "our DFT code", "energy_above_hull_meV_per_atom": 94, "magnetic_order": "ferrimagnetic"}, "run_times": {"this_property": ["Our DFT code, r²SCAN single point with Bader charges (6 atoms, 12×12×12 k-mesh, spin-polarised): 76 s on 4 vCPUs (AMD EPYC)."]}}